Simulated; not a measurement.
{"formula": "RbAuS3", "space_group": "C2/c", "property": "electric field gradients and quadrupole couplings", "method": {"name": "r²SCAN+rVV10", "program": "dft", "known_error": "These runs use's own PAW data, which differ from the ground state's."}, "notes": ["The gradients are for atoms at rest. Vzz is the tensor's principal value of largest size. A coupling is the size of eQVzz/h, for the isotope's tabulated quadrupole moment Q (Stone, IAEA, INDC(NDS)-0833, 2021). A site's number counts its element's sites in the structure's order.", "Spin–orbit coupling is left out, which can move the gradients at and beside Au. In our tests it moved some heavy elements' by next to nothing, and Bi's in Bi₂Se₃ by over half.", "The remaining notes are on the crystal's structure and ground state.", "The gap in r²SCAN+rVV10 is typically 20 to 30% too narrow, by our tests."], "values": {"sites": {"Rb": {"Vzz_1e21_V_per_m2": 2.81, "asymmetry": 0.2, "isotope": "87Rb", "quadrupole_coupling_size_MHz": 9.06, "highest_NQR_line_MHz": 4.56}, "Au": {"Vzz_1e21_V_per_m2": -55.8, "asymmetry": 0.09, "Vzz_axis": "towards a neighbouring S", "isotope": "197Au", "quadrupole_coupling_size_MHz": 738, "highest_NQR_line_MHz": 370}, "S1": {"Vzz_1e21_V_per_m2": -28.3, "asymmetry": 0.49, "isotope": "33S", "quadrupole_coupling_size_MHz": 47.4, "highest_NQR_line_MHz": 24.6}, "S2": {"Vzz_1e21_V_per_m2": 22.8, "asymmetry": 0.62, "isotope": "33S", "quadrupole_coupling_size_MHz": 38.3, "highest_NQR_line_MHz": 20.3}}}, "structure": {"cell": {"a": 6.262, "b": 12.578, "c": 7.169, "beta": 108.4}, "sites": [["Rb", "4e", 0, 0.1473, 0.25], ["Au", "4e", 0, 0.4217, 0.25], ["S", "4e", 0, 0.8104, 0.25], ["S", "8f", 0.2474, 0.4101, 0.0734]], "relaxed_in": "r²SCAN+rVV10", "starting_structure": "a calculated one, made by putting other elements into a structure from the Materials Project or the Crystallography Open Database and relaxing it with the learned potential PET-OMat"}, "ground_state": {"method": "r²SCAN+rVV10", "program": "dft", "energy_above_hull_meV_per_atom": 34, "magnetic_order": "none"}, "notes_on_the_results": {"notes": ["By Löwdin's projections in the DFT code, Au's d orbitals hold 9.65 electrons, and dxy + dx²−y² − (dxz + dyz)/2 − dz² is +0.27, with z along the axis of Vzz. These counts move charge from anions to cations, so they compare only between sites with like neighbours, and to about 0.03 electron. A positive imbalance makes Vzz more positive, but uneven p orbitals, which aren't counted, often outweigh it.", "The gradient at Au is less sure than the known error says. Those of linear gold(I) were 11 to 38% too small, and those of square-planar gold(III) up to 1.9 mm/s off, most of all where the measured one is near zero."]}, "run_times": {"this_property": ["r²SCAN+rVV10 single point with electric field gradients (10 atoms, 180 k-points): 18 s on 4 vCPUs (Intel Xeon).", "r²SCAN+rVV10 single point (10 atoms, 180 k-points): 12 s on 16 vCPUs (AMD EPYC).", "Together these used 4.4 vCPU-minutes."]}}